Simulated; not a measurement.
{"formula": "BaB2Se4", "space_group": "Cc", "property": "point defect", "of": {"defect": "Nd on Ba's site"}, "method": {"name": "HSE06 supercell at one k-point, with the atoms held where r²SCAN+rVV10 left them after a search in PBEsol, and corrected for its size, with the 4f electrons of Nd held in the core, as many as Nd³⁺ has", "program": "VASP 6.6.1, with our DFT code for the band gap and the permittivities, and pydefect 0.10.1 for the correction", "known_error": "This sort of defect wasn't checked systematically, but donors' levels deeper than 0.1 eV were 0.3 eV from measured ones on average, and anion vacancies' 0.5 eV; any level at which the 4f shell of Nd gains or loses an electron is missing, and so is any charge that needs one."}, "notes": ["Charges from +1 to −1 were calculated, in a supercell of 56 atoms whose images lie 11.7 Å apart. There, at one mean-value k-point, away from Γ, VASP relaxed eleven defect structures with PBEsol, and then, with r²SCAN+rVV10, the best at each charge that the defect held. A relaxation stops, often at its first step in the second functional, once it is predicted to gain under 4 meV more in the first or 8 meV in the second, and that gain is counted. One that runs out of steps may have up to 50 meV left. The size correction (after Kumagai and Oba) uses a static permittivity of 9.0 to 10.7 by axis.", "The 4f electrons of Nd are held in the core, so any band edge, level or trapping that they would bring is left out.", "Only the nearest neighbours are listed, so longer bonds may be left out.", "The remaining notes are on the crystal's structure and ground state.", "The gap in r²SCAN+rVV10 is typically 20 to 30% too narrow, by our tests."], "caution": "Some of these results are doubtful; see the notes after them.", "values": {"host_band_gap_eV": 2.92, "stable_charges": [1, 0, -1], "transition_levels": [{"charges": "+1/0", "above_valence_band_eV": 2.11, "below_conduction_band_eV": 0.82}, {"charges": "0/-1", "above_valence_band_eV": 2.41, "below_conduction_band_eV": 0.51}]}, "structure": {"cell": {"a": 6.927, "b": 16.517, "c": 6.38, "beta": 112.34}, "sites": [["Ba", "4a", 0, 0.1556, 0], ["B", "4a", 0.0821, 0.4798, 0.9101], ["B", "4a", 0.3109, 0.1352, 0.588], ["Se", "4a", 0.105, 0.2191, 0.5301], ["Se", "4a", 0.2712, 0.4854, 0.7311], ["Se", "4a", 0.3088, 0.0475, 0.7906], ["Se", "4a", 0.4904, 0.1399, 0.4133]], "relaxed_in": "r²SCAN+rVV10", "starting_structure": "a guess, made by putting other elements into another crystal's structure, and relaxing or resizing it with learned potentials"}, "ground_state": {"method": "r²SCAN+rVV10", "program": "our DFT code", "energy_above_hull_meV_per_atom": 0, "magnetic_order": "none"}, "notes_on_the_results": {"notes": ["VASP then ran HSE06 on three of the defect's structures and on the perfect cell, with the atoms held. Those are the states that were stable in r²SCAN or might become so, and the hybrid hasn't tested any other charge. The valence-band top is the perfect cell's highest level, moved by r²SCAN's step from its k-point to the true top, and the gap of 2.9 eV is HSE06's by our DFT code.", "As the Fermi level rises through the gap, the defect's charge goes from +1 to 0, then −1. (+1/0) lies 2.11 eV above the valence-band top and 0.82 eV below the conduction-band bottom. (0/−1) lies 2.41 eV above the valence-band top and 0.51 eV below the conduction-band bottom.", "Counting from the valence-band top, the study from r²SCAN+rVV10's energies, in the same gap, has (+1/0) at 2.08 eV; (0/−1) at 2.44 eV.", "At a charge of +1, it has 9 Se at 3.03 to 4.03 Å and 4 B at 3.30 to 3.92 Å, where Ba had 10 Se at 3.35 to 4.06 Å and 4 B at 3.56 to 4.00 Å (of which 1 Se is now 4.37 Å away). At a charge of 0, with one unpaired electron and 75% of the atoms' spin on one Nd and one B, it has 3 B at 2.77 to 3.92 Å and 7 Se at 2.94 to 3.35 Å, where Ba had 10 Se at 3.35 to 4.06 Å and 4 B at 3.56 to 4.00 Å (of which 1 B is now 4.41 Å away and 3 Se are now 3.83 to 4.87 Å away), and lies 0.8 Å off the site. At a charge of −1, it has 2 B at 2.51 to 3.87 Å and 7 Se at 2.94 to 3.57 Å, where Ba had 10 Se at 3.35 to 4.06 Å and 4 B at 3.56 to 4.00 Å (of which 2 B are now 4.04 to 4.47 Å away and 3 Se are now 3.85 to 4.90 Å away), and lies 0.8 Å off the site.", "HSE06 often makes so wide a gap too narrow, by a few tenths of an eV or, in the widest, by over 2 eV, so levels may lie further from one edge or both than is given, and one just inside the true gap may be missed."]}, "run_times": {"this_property": ["Our DFT code, r²SCAN single point, 2 runs (14 atoms): 16 s (32 k-points) and 33 s (120 k-points) on 4 vCPUs (AMD EPYC).", "Our DFT code, r²SCAN single point with band energies (14 atoms, 32 k-points, bands at 80 k-points): 21 s on 16 vCPUs (AMD EPYC).", "Our DFT code, r²SCAN single point with band energies, 2 runs (14 atoms, 32 k-points): 22 s (bands at 15 k-points) and 26 s (bands at 25 k-points) on 4 vCPUs (AMD EPYC).", "Our DFT code, HSE06 single point with band energies (14 atoms, 32 k-points, bands at 3 k-points): 2.9 min on 16 vCPUs (AMD EPYC).", "Our DFT code, r²SCAN single point with band energies (14 atoms, 60 k-points, bands at 4 k-points): 22 s on 4 vCPUs (AMD EPYC).", "Our DFT code, r²SCAN DFPT Γ-point phonons, permittivity and Born charges with their ground state (14 atoms, 48 k-points, further k-points of its own for the field's response): 75 s on 16 vCPUs (AMD EPYC).", "pydefect, finite-size charge corrections, 12 runs: 2 to 3 s each on 4 vCPUs (AMD EPYC), summing to 28 s.", "Its runs, timed or not, include those on the perfect crystal, and the semilocal search for the defect's structures."]}}